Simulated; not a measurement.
{"formula": "YCuMgSe3", "space_group": "P2_1/m", "property": "lattice thermal conductivity", "of": {"temperature_K": 300}, "method": {"name": "the phonons' Boltzmann equation with three-phonon, four-phonon and isotope scattering, and wave-like tunnelling between branches, on forces from r²SCAN", "program": "The DFT code, phono3py 4.13 and FourPhonon 1.3, with our own scripts for the force constants", "known_error": "In our test of r²SCAN near 300 K on 44 crystals that are bonded in three dimensions, it lay typically 13% above single crystals' measured values and 50% above polycrystals', and one in ten was off by a factor of 2."}, "notes": ["The crystal is taken as perfectly ordered, and any mixing of its elements on one kind of site, as in a solid solution, would usually lower the conductivity, and greatly if their masses differ widely.", "The conductivity is a mean over directions, for the perfect lattice as it is at 0 K, whether or not that survives to this temperature.", "The force constants were fitted to the forces in 118 randomly displaced supercells, with Born charges found by perturbation theory with r²SCAN.", "The strongest bonds set the cubic forces' share, which says little of a loosely held atom.", "The carriers' medians are weighted by the heat that each mode carries, and that of the free path needn't be the product of the other two. These medians follow whichever modes still carry the heat, so more scattering can raise them.", "Branches are counted from the lowest at each wavevector.", "The phonons' mesh has 735 wavevectors, and a listed mode's share of the heat is that of all its equivalent wavevectors together. The modes nearest Γ also stand for the longer waves that the mesh misses, so their shares, and those of the lowest frequencies, depend on the mesh.", "Tunnelling between branches is in the conductivity, and is left out of the shares of the heat and of the medians.", "An element's sites are numbered in the order in which the structure lists them.", "Wavevectors q are in the reciprocal axes of the conventional cell.", "The remaining notes are on the crystal's structure and ground state.", "r²SCAN puts Cu's and Ag's filled d levels too high, so such a compound's gap is typically 0.6 to 1.1 eV too narrow, and can close."], "structure": {"cell": {"a": 7.86, "b": 3.864, "c": 8.672, "beta": 102.26}, "sites": [["Y", "2e", 0.185, 0.25, 0.2451], ["Cu", "2e", 0.0768, 0.25, 0.5764], ["Mg", "2e", 0.6618, 0.25, 0.1612], ["Se", "2e", 0.0919, 0.25, 0.8615], ["Se", "2e", 0.5824, 0.25, 0.8463], ["Se", "2e", 0.7506, 0.25, 0.4873]], "relaxed_in": "r²SCAN", "starting_structure": "a calculated one from the Alexandria database"}, "values": {"conductivity_W_per_m_K": 1.7, "conductivity_by_axis_W_per_m_K": {"a": 1.5, "b": 2.4, "c": 1.3}, "principal_conductivities_W_per_m_K": [1.2, 1.6, 2.4], "isotopically_pure_conductivity_W_per_m_K": 1.7, "conductivity_in_100_nm_grains_W_per_m_K": 1.3, "conductivity_by_axis_within_one_100_nm_grain_W_per_m_K": {"a": 1.0, "b": 2.0, "c": 0.89}, "frequency_below_which_heat_is_carried_in_100_nm_grains_cm-1": {"50%": 52, "90%": 152}, "percent_of_heat_by_the_lowest_three_branches_in_100_nm_grains": 59, "lattice_thermal_diffusivity_mm2_per_s": 0.93, "isochoric_heat_capacity_MJ_per_m3_K": 1.84, "heat_carriers": {"median_free_path_nm": 18, "median_speed_km_per_s": 2.1, "median_lifetime_ps": 8.2, "percent_of_heat_capacity_that_carries_half_the_heat": 0.65}, "frequency_below_which_heat_is_carried_cm-1": {"50%": 36, "90%": 143}, "percent_of_heat_by_frequency_cm-1": {"0 to 20": 15, "20 to 40": 37, "40 to 60": 16, "60 to 80": 8, "80 to 100": 5, "100 to 120": 3, "120 to 140": 4, "140 to 160": 5, "160 to 180": 2, "over 180": 3}, "percent_of_heat_by_branch": {"1": 24, "2": 25, "3": 21, "4": 3, "5": 3, "6": 2, "7 to 36": 22}, "modes_that_carry_the_most_heat": [{"branch": 2, "at": "q = (0, 0, 1/7)", "equivalent_wavevectors": 2, "frequency_cm-1": 14, "speed_km_per_s": 2.5, "lifetime_ps": 160, "percent_of_heat": 4.8}, {"branch": 1, "at": "q = (1/7, 0, 0)", "equivalent_wavevectors": 2, "frequency_cm-1": 15, "speed_km_per_s": 2.7, "lifetime_ps": 97, "percent_of_heat": 4.1}, {"branch": 3, "at": "q = (0, 1/15, 0)", "equivalent_wavevectors": 2, "frequency_cm-1": 29, "speed_km_per_s": 4.9, "lifetime_ps": 28, "percent_of_heat": 3.6}, {"branch": 3, "at": "q = (1/7, 0, −1/7)", "equivalent_wavevectors": 2, "frequency_cm-1": 34, "speed_km_per_s": 4.2, "lifetime_ps": 32, "percent_of_heat": 3.1}, {"branch": 3, "at": "q = (1/7, 0, 0)", "equivalent_wavevectors": 2, "frequency_cm-1": 23, "speed_km_per_s": 3.3, "lifetime_ps": 40, "percent_of_heat": 2.6}, {"branch": 2, "at": "q = (1/7, 1/15, 0)", "equivalent_wavevectors": 4, "frequency_cm-1": 21, "speed_km_per_s": 2.3, "lifetime_ps": 46, "percent_of_heat": 2.4}, {"branch": 3, "at": "q = (0, 1/15, 1/7)", "equivalent_wavevectors": 4, "frequency_cm-1": 36, "speed_km_per_s": 4.4, "lifetime_ps": 13, "percent_of_heat": 2.3}, {"branch": 1, "at": "q = (1/7, 1/15, 0)", "equivalent_wavevectors": 4, "frequency_cm-1": 20, "speed_km_per_s": 2.4, "lifetime_ps": 36, "percent_of_heat": 1.9}], "heat_capacity_weighted_anharmonic_linewidth_percent_of_frequency": 4.0, "cubic_forces_at_classical_thermal_displacements_percent_of_harmonic": 21, "four_phonon_percent_of_heat_carrying_phonons_scattering": 9, "tunnelling_percent_of_conductivity": 14}, "ground_state": {"method": "r²SCAN", "program": "dft", "energy_above_hull_meV_per_atom": 24, "magnetic_order": "none"}, "notes_on_the_results": {"notes": ["The direction of the lowest principal value lies 22° from the normal to a and b.", "The conductivity would be 9% higher without four-phonon scattering, and unchanged in the relaxation-time approximation.", "Our own correction for the longest sound waves, which phono3py's mesh samples poorly, gives 13% of the conductivity.", "The grains' walls are taken to scatter every phonon. The conductivity in grains includes 0.23 W/(m K) of tunnelling, which was calculated again with the walls' scattering added to the modes' widths. The values by axis within one grain include tunnelling.", "Tunnelling isn't calculated again for the mean values without four-phonon scattering and with one isotope of each element, but is held at 0.23 W/(m K).", "By the fitted force constants, the lowest optical mode at Γ is 55 cm⁻¹, moving the atoms mostly along a, with 48% of its kinetic energy on Se (27% on Se3 and 13% on Se1), 38% on Cu and 12% on Y; and the lowest mode of the waves that double the cell, at q = (1/2, 0, 1/2), is 27 cm⁻¹, with 57% of its kinetic energy on Se (37% on Se3 and 12% on Se2) and 35% on Cu. Under 40 cm⁻¹ the fit can be off by tens of cm⁻¹, and can hide a weak instability. A mode can be low because its atoms are heavy, so these shares needn't show which atom is held most loosely.", "A separate calculation of its harmonic spectrum, by frozen waves, found no imaginary mode at its own wavevectors."]}, "run_times": {"this_property": ["Drawing of randomly displaced supercells: 2 s on 4 vCPUs (AMD EPYC).", "r²SCAN single point, 98 runs: from 9 s (60 atoms, 4 k-points) to 42 s (60 atoms, 18 k-points) on 16 vCPUs (AMD EPYC), summing to 29 min.", "r²SCAN single point, 24 runs: from 21 s to 33 s (both of those: 36 atoms, 2×2×2 k-mesh) on 4 vCPUs (AMD EPYC), summing to 11 min.", "r²SCAN DFPT permittivity and Born charges with their ground state (12 atoms, 80 k-points, further k-points of its own for the field's response): 74 s on 16 vCPUs (AMD EPYC).", "phono3py and FourPhonon, phonon Boltzmann transport with three-phonon scattering and randomly sampled four-phonon processes, after a fit of force constants to given forces (12 atoms, 735 three-phonon q-points): 5.0 min on 16 vCPUs (Intel Xeon).", "Together these used 10 vCPU-hours."]}}